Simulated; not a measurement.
{"formula": "Cs3CuMn2Cl9", "space_group": "C2/m", "property": "relaxed structure and formation energy", "method": {"name": "r²SCAN+U+rVV10 (U = 1.7 eV on Mn)", "program": "dft", "known_error": "On oxides and halides with a U in our tests, it missed measured formation enthalpies by 0.03 eV per atom and volumes by 2% on average. Its competing phases and elements may have used any of our builds. Put on one zero, their energies agreed within 0.13 meV per atom in nine of ten, but about one magnetic run in fifty ended in another state."}, "notes": ["A learned potential took the relaxation's first steps, and DFT finished it. No distortion of lower symmetry was looked for, except any that an order of spins or orbitals brings, so the crystal may be unstable against one.", "The hull is built from a list of measured and predicted phases of these elements, in the same method. Most of those were relaxed by a learned potential and then loosely by DFT, which in a few left the potential's cell as it was.", "The energies of the metals with a U, and of O₂, F₂ and Cl₂, each have a shift that is fitted to measured formation enthalpies.", "A label such as Cs1 counts that element's sites, in the structure's order.", "The formation energy is relative to bcc Cs, fcc Cu, Mn's fitted energy and Cl₂'s fitted energy.", "Our list of phases has no other structure of this formula, so none was compared.", "r²SCAN binds monovalent Cu in halides too weakly against divalent Cu and the metal, by 0.3 to 0.5 eV for each Cu atom in our tests against measurement. So it makes the real CuCl, CuBr and CuI unstable, and halides with less Cu too stable.", "Its gap is called direct or indirect in the zone of the magnetic cell, which is twice as large as the crystal's primitive cell and folds its bands.", "r²SCAN+U+rVV10 can choose the wrong magnetic order, or give one to a crystal that really has none."], "caution": "Some of these results are doubtful; see the notes after them.", "values": {"formation_energy_eV_per_atom": -1.777, "energy_above_hull_meV_per_atom": 15, "band_gap_eV": 0.47, "gap_is_direct": true, "least_direct_gap_eV": 0.47, "density_g_per_cm3": 3.86, "volume_Å3_per_atom": 25.53, "magnetic_order": "antiferromagnetic", "kind_of_order_is_decided_in_this_method": true, "net_moment_μB_per_formula_unit": 0.0, "dimensions_of_bonding": 3, "is_polar": false, "nearest_neighbours_Å": {"Cu–Cl": 2.36, "Mn–Cl": 2.42, "Cs–Cl": 3.42}, "neighbours": {"Cs1 and Cs2": "12 Cl at 3.42 to 3.63 Å [CsCl₁₂ cuboctahedron]", "Cu": "6 Cl (4 at 2.36 and 2 at 2.76 Å) [CuCl₆ octahedron, uneven bonds]", "Mn": "6 Cl (1 at 2.42, 2 at 2.52 and 3 at 2.58 Å) [MnCl₆ octahedron]", "Cl1 and Cl2": "2 Mn at 2.52 to 2.58 Å (180° apart) and 4 Cs at 3.51 to 3.58 Å", "Cl3": "1 Mn at 2.42 Å, 1 Cu at 2.76 Å (Mn–Cl–Cu 178°) and 4 Cs (1 at 3.42, 2 at 3.51 and 1 at 3.59 Å)", "Cl4": "1 Cu at 2.36 Å, 1 Mn at 2.58 Å (Cu–Cl–Mn 177°) and 4 Cs at 3.56 to 3.63 Å"}, "lowest_mixture_of_other_formulas": [{"formula": "CsMnCl3", "space_group": "R-3m", "share_of_atoms": 0.667, "formation_energy_eV_per_atom": -1.982, "structure_is_from": "the Materials Project"}, {"formula": "CsCuCl3", "space_group": "P6_122", "share_of_atoms": 0.333, "formation_energy_eV_per_atom": -1.411, "structure_is_from": "the Materials Project"}], "energy_above_that_mixture_meV_per_atom": 15}, "structure": {"cell": {"a": 12.5, "b": 7.022, "c": 8.732, "beta": 92.18}, "sites": [["Cs", "2a", 0, 0, 0], ["Cs", "4i", 0.3304, 0, 0.666], ["Cu", "2c", 0, 0, 0.5], ["Mn", "4i", 0.3364, 0, 0.1711], ["Cl", "2b", 0, 0.5, 0], ["Cl", "4e", 0.25, 0.25, 0], ["Cl", "4i", 0.1811, 0, 0.3293], ["Cl", "8j", 0.0747, 0.2384, 0.6611]], "relaxed_in": "r²SCAN+U+rVV10 (U = 1.7 eV on Mn)", "before_relaxation": {"source": "a calculated one from the Alexandria database", "space_group": "P-3m1", "cell": {"a": 7.169, "c": 8.787}, "sites": [["Cs", "1a", 0, 0, 0], ["Cs", "2d", "1/3", "2/3", 0.3352], ["Cu", "1b", 0, 0, 0.5], ["Mn", "2d", "1/3", "2/3", 0.8251], ["Cl", "3e", 0.5, 0, 0], ["Cl", "6i", 0.1679, 0.8321, 0.6685]]}}, "notes_on_the_results": {"notes": ["The crystal's relaxation began in space group P-3m1 with 15 atoms in the primitive cell, and didn't keep that symmetry.", "Through its 6 Cl, Cu shares corners with 6 Mn. Through its 6 Cl, Mn shares corners with 3 Cu and 3 Mn (Mn–Cl–Mn 180°). That count leaves out Cs.", "Against the structure on which the magnetic orders were first compared, the lowest one's relaxation strains the crystal by up to 3.1% and shifts atoms by up to 0.21 Å.", "Occupations of the d shells' natural orbitals, out of 1 for each spin, with U = 1.7 eV on Mn: Mn, majority 1.00 × 3, 0.98, 0.97 and minority 0.11, 0.09, 0.03 × 3.", "The electrons with a U may settle in several states, and this is the lowest that a search found in this cell.", "The crystal has moments on Cu, which has no U, and in our tests on such compounds the gap in r²SCAN+U+rVV10 was typically a third of HSE06's."]}, "run_times": {"relaxation_and_ground_state": ["The learned potential PET-OMat, first guess at the structure, which DFT may not use (15 atoms): 8 s on 4 vCPUs (Intel Xeon).", "r²SCAN+U+rVV10 single point (15 atoms, 36 k-points, spin-polarised): 65 s on 4 vCPUs (Intel Xeon).", "r²SCAN+U+rVV10 single point, 3 runs (30 atoms, spin-polarised, light settings): from 35 s to 6.3 min (both of those: 72 k-points) on 16 vCPUs, summing to 8.0 min.", "r²SCAN+U+rVV10 search for the lowest filling of the orbitals, 3 runs (spin-polarised, light settings): from 37 s to 2.1 min (both of those: 15 atoms, 9 k-points) on 4 vCPUs (Intel Xeon), summing to 4.0 min.", "r²SCAN+U+rVV10 single point (15 atoms, 36 k-points, spin-polarised): 28 s on 4 vCPUs (Intel Xeon).", "r²SCAN+U+rVV10 single point, 19 runs (spin-polarised): from 5 s (15 atoms, 36 k-points) to 3.4 min (30 atoms, 144 k-points) on 16 vCPUs, summing to 12 min.", "r²SCAN+U+rVV10 relaxation, 5 runs (spin-polarised): from 17 s (15 atoms, 135 k-points, 5 steps) to 2.0 min (30 atoms, 60 k-points, 7 steps) on 16 vCPUs, summing to 3.8 min.", "r²SCAN+U+rVV10 single point with band energies, 2 runs (30 atoms, 144 k-points, spin-polarised): 33 s (bands at 16 k-points) and 2.1 min (bands at 50 k-points) on 16 vCPUs.", "Together these used 7.5 vCPU-hours."]}}